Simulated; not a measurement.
{"formula": "C6H4N2Se", "space_group": "P2_1/c", "property": "relaxed structure and formation energy", "method": {"name": "r²SCAN+rVV10", "program": "dft", "known_error": "On molecular and organic crystals with hydrogen in our tests, none with a Hubbard U, it put 14 formation energies 0.1 eV per atom below their measured enthalpies, and made volumes 5% too small, on average. Its competing phases and elements may have used any of our builds. Put on one zero, their energies agreed within 0.13 meV per atom in nine of ten, but about one magnetic run in fifty ended in another state."}, "notes": ["A learned potential took the relaxation's first steps, and DFT finished it. No distortion of lower symmetry was looked for, except any that an order of spins or orbitals brings, so the crystal may be unstable against one.", "The hull is built from a list of measured and predicted phases of these elements, in the same method. Most of those were relaxed by a learned potential and then loosely by DFT, which in a few left the potential's cell as it was.", "The formation energy leaves out zero-point energy, which matters with so much hydrogen.", "The cohesive energy is relative to free atoms, and not to free molecules.", "An organic compound can lie far above the hull and still keep, since its bonds change only over high barriers.", "The groups are judged by their atoms' distances, and leave out bonds to metals.", "A label such as C1 counts that element's sites, in the structure's order.", "The formation energy is relative to graphite, H₂ molecules, N₂ molecules and trigonal Se.", "Our list of phases has no other structure of this formula, so none was compared.", "In a crystal of molecules, the gap in r²SCAN+rVV10 was typically 35 to 45% narrower than by G₀W₀ in our tests."], "values": {"formation_energy_eV_per_atom": 0.184, "energy_above_hull_meV_per_atom": 346, "cohesive_energy_eV_per_atom": 5.04, "band_gap_eV": 3.48, "gap_is_direct": true, "least_direct_gap_eV": 3.48, "density_g_per_cm3": 2.0, "volume_Å3_per_atom": 11.7, "magnetic_order": "none", "covalent_groups_of_non_metals_per_formula_unit": {"C6H4N2Se": 1}, "dimensions_of_bonding": 0, "is_polar": false, "nearest_neighbours_Å": {"C–H": 1.08, "C–N": 1.16, "C–C": 1.39, "C–Se": 1.85}, "neighbours": {"C1": "2 C at 1.39 Å (120° apart) and 1 Se at 1.93 Å", "C2 and C4": "1 H at 1.08 to 1.09 Å, 1 N at 1.33 to 1.34 Å and 1 C at 1.39 Å (N–C–C 122 to 123°)", "C3 and C5": "1 H at 1.08 Å and 2 C at 1.39 Å (C–C–C 118 to 119°)", "C6": "1 N at 1.16 Å and 1 Se at 1.85 Å (N–C–Se 175°)", "H1, H2, H3 and H4": "1 C at 1.08 to 1.09 Å", "N1": "2 C at 1.33 and 1.34 Å (118° apart)", "N2": "1 C at 1.16 Å", "Se": "2 C at 1.85 and 1.93 Å (95° apart)"}, "lowest_mixture_of_other_formulas": [{"formula": "C", "share_of_atoms": 0.415}, {"formula": "C3H6N6", "space_group": "P2_1/c", "share_of_atoms": 0.231, "formation_energy_eV_per_atom": -0.23}, {"formula": "(NH4)2Se5", "space_group": "P2_1/c", "share_of_atoms": 0.231, "formation_energy_eV_per_atom": -0.278, "structure_is_by_analogy": true}, {"formula": "NH3", "space_group": "P2_13", "share_of_atoms": 0.123, "formation_energy_eV_per_atom": -0.365, "structure_is_from": "the Materials Project"}], "energy_above_that_mixture_meV_per_atom": 346}, "measured": ["Measured at 291 K: a = 7.710 Å, b = 8.132 Å, c = 11.024 Å and β = 108.16° (Dunne et al., Acta Crystallographica C, 1994; COD 2009756). The relaxed volume is 7.4% smaller. In the measured cell, the relaxed fractional coordinates put every atom but H within 0.10 Å of its measured place, and every H within 0.17 Å. A measured place of H is often rough, above all where it was found with X-rays, which hardly see H and put it too near the atom that it is bonded to.", "Measured: volume 12.63 Å³/atom (291 K, diffraction)."], "structure": {"cell": {"a": 7.615, "b": 7.696, "c": 10.932, "beta": 108.26}, "sites": [["C", "4e", 0.0348, 0.1489, 0.2255], ["C", "4e", 0.0885, 0.2031, 0.1213], ["C", "4e", 0.1495, 0.6111, 0.2922], ["C", "4e", 0.2088, 0.6824, 0.5147], ["C", "4e", 0.2737, 0.6299, 0.4152], ["C", "4e", 0.3924, 0.0271, 0.3382], ["H", "4e", 0.1966, 0.5669, 0.2137], ["H", "4e", 0.2319, 0.2362, 0.134], ["H", "4e", 0.3026, 0.6967, 0.612], ["H", "4e", 0.4194, 0.6044, 0.4327], ["N", "4e", 0.0306, 0.718, 0.4969], ["N", "4e", 0.4874, 0.0385, 0.6889], ["Se", "4e", 0.2116, 0.1291, 0.3952]], "relaxed_in": "r²SCAN+rVV10", "before_relaxation": {"source": "a measured one from the Crystallography Open Database", "space_group": "P2_1/c", "cell": {"a": 7.71, "b": 8.132, "c": 11.024, "beta": 108.16}, "sites": [["C", "4e", 0.0398, 0.1463, 0.225], ["C", "4e", 0.0893, 0.2029, 0.1237], ["C", "4e", 0.141, 0.6031, 0.2928], ["C", "4e", 0.2023, 0.6828, 0.5102], ["C", "4e", 0.2654, 0.6266, 0.4145], ["C", "4e", 0.3914, 0.0225, 0.3357], ["H", "4e", 0.1825, 0.5522, 0.2157], ["H", "4e", 0.2304, 0.2362, 0.1403], ["H", "4e", 0.2997, 0.6988, 0.6041], ["H", "4e", 0.4089, 0.6021, 0.4325], ["N", "4e", 0.0268, 0.7196, 0.4941], ["N", "4e", 0.4928, 0.0394, 0.6908], ["Se", "4e", 0.2149, 0.1245, 0.3928]]}}, "notes_on_the_results": {"notes": ["Its volume ends 7% smaller than in the measured structure from which it began. The calculation leaves out thermal and zero-point expansion.", "The strongest bonds, judged by their lengths, form separate C₆H₄N₂Se groups, and the shortest contact between those is H–H at 2.26 Å. Between atoms other than H it is N–Se at 2.75 Å.", "The relaxed crystal is itself among the listed phases, and the Materials Project or the COD lists a sample in its space group.", "No moments survive from a start with parallel spins.", "The band gap is direct, at the zone-boundary point k = (0.5, 0, 0). The valence bands are as high at a point near k = (0.2, 0, 0.33), to within 0.01 eV. Here k is in the reciprocal axes of the conventional cell."]}, "run_times": {"relaxation_and_ground_state": ["The learned potential PET-MAD, first guess at the structure, which DFT may not use (52 atoms): 22 s on 4 vCPUs (AMD EPYC).", "r²SCAN+rVV10 single point (52 atoms, 18 k-points, spin-polarised): 20 s on 16 vCPUs (Intel Xeon).", "r²SCAN+rVV10 relaxation, 3 runs (52 atoms): from 6 s (18 k-points, 2 steps) to 39 s (72 k-points, 2 steps) on 16 vCPUs, summing to 80 s.", "r²SCAN+rVV10 single point with band energies, 3 runs (52 atoms, 18 k-points): from 6 s (bands at 11 k-points) to 21 s (bands at 69 k-points) on 16 vCPUs (AMD EPYC), summing to 37 s.", "Together these used 38 vCPU-minutes."]}}